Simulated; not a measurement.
{"formula": "KNpF5", "space_group": "C2/c", "property": "relaxed structure and formation energy", "method": {"name": "r²SCAN+U (U = 1 eV on Np)", "program": "dft", "known_error": "On 18 oxides and halides of Np and Pu in our tests, each left out of the fit of its elements' energies, it missed measured formation enthalpies by 0.04 eV per atom on average, but, partly against estimated enthalpies, it put some halides 0.05 to 0.27 too low."}, "notes": ["The values with spin–orbit coupling rest on a further run, with no atom moved and the spins started along c. All the others leave it out.", "The hull is built from a list of measured and predicted phases of these elements, in the same method. Most of those were relaxed by a learned potential and then loosely by DFT, which in a few left the potential's cell as it was.", "The energies of the metals with a U, and of O₂, F₂ and Cl₂, each have a shift that is fitted to measured formation enthalpies.", "In our tests on halides, partly against estimated enthalpies, the method favoured trivalent Np too much, by up to 0.25 eV per atom, which bears on the energy above the hull.", "A label such as F1 counts that element's sites, in the structure's order.", "The formation energy is relative to bcc K, Np's fitted energy and F₂'s fitted energy.", "Our list of phases has no other structure of this formula, so none was compared.", "The moments on neptunium are the spins alone, without the orbital moment, which opposes the spin and is usually as large or larger. The real moments on neptunium, and their order, may be quite different, or they may vanish.", "Neptunium has no stable isotope, so this crystal is radioactive.", "The formation energy isn't corrected for spin–orbit coupling.", "In our tests on NpO₂ and PuO₂, the gap in r²SCAN+U was 0.9 to 1.4 eV too narrow (against the measured gaps in McCleskey et al., J. Appl. Phys. 113, 013515, 2013).", "With spin–orbit coupling a gap in r²SCAN+U is usually too narrow, so it needn't be nearer the real one than the gap without.", "r²SCAN+U can choose the wrong magnetic order, or give one to a crystal that really has none."], "caution": "Some of these results are doubtful; see the notes after them.", "structure": {"cell": {"a": 10.405, "b": 7.459, "c": 8.947, "beta": 115.52}, "sites": [["K", "4e", 0, 0.4723, 0.25], ["Np", "4a", 0, 0, 0], ["F", "4e", 0, 0.058, 0.25], ["F", "8f", 0.0091, 0.2847, 0.9756], ["F", "8f", 0.2249, 0.0146, 0.6144]], "relaxed_in": "r²SCAN+U (U = 1 eV on Np)", "before_relaxation": {"source": "a calculated one from the Alexandria database", "space_group": "C2/c", "cell": {"a": 10.064, "b": 7.304, "c": 8.993, "beta": 112.51}, "sites": [["K", "4e", 0, 0.4691, 0.25], ["Np", "4a", 0, 0, 0], ["F", "4e", 0, 0.0612, 0.25], ["F", "8f", 0.033, 0.2863, 0.983], ["F", "8f", 0.2232, 0.0462, 0.6077]]}}, "values": {"formation_energy_eV_per_atom": -3.671, "energy_above_hull_meV_per_atom": 115, "band_gap_eV": 2.8, "gap_is_direct": true, "least_direct_gap_eV": 2.8, "density_g_per_cm3": 3.93, "volume_Å3_per_atom": 22.38, "magnetic_order": "antiferromagnetic", "kind_of_order_is_decided_in_this_method": true, "net_moment_μB_per_formula_unit": 0.0, "band_gap_with_spin_orbit_eV": 2.65, "dimensions_of_bonding": 3, "is_polar": false, "nearest_neighbours_Å": {"Np–F": 2.11, "K–F": 2.59}, "neighbours": {"K": "7 F at 2.59 to 3.09 Å [distorted KF₇ pentagonal bipyramid]", "Np": "6 F (2 at 2.11, 2 at 2.14 and 2 at 2.28 Å) [NpF₆ octahedron, angles 86 to 94°]", "F1": "2 Np at 2.28 Å (158° apart) and 1 K at 3.09 Å", "F2": "1 Np at 2.14 Å and 2 K at 2.68 and 2.86 Å", "F3": "1 Np at 2.11 Å and 1 K at 2.59 Å"}, "lowest_mixture_of_other_formulas": [{"formula": "K7Np6F31", "space_group": "R3", "share_of_atoms": 0.786, "formation_energy_eV_per_atom": -3.763, "structure_is_by_analogy": true}, {"formula": "KNp2F9", "space_group": "Pnma", "share_of_atoms": 0.214, "formation_energy_eV_per_atom": -3.873, "structure_is_by_analogy": true}], "energy_above_that_mixture_meV_per_atom": 115}, "notes_on_the_results": {"notes": ["DFT reaches this structure both by itself and after a learned potential has taken the relaxation's first steps. No distortion of lower symmetry was looked for, except any that an order of spins or orbitals brings, so the crystal may be unstable against one.", "The lowest orders that were compared lie within 1 meV per magnetic atom of each other, so in this method the crystal would order only below about 10 K, if at all, unless other pairs of spins couple more strongly.", "Through its 6 F, Np shares corners with 2 Np (Np–F–Np 158°). That count leaves out K.", "Occupations of the f shells' natural orbitals, out of 1 for each spin, with U = 1 eV on Np: Np, majority 1.00 × 3, 0.14, 0.13, 0.07, 0.00 and minority 0.11, 0.10, 0.06, 0.04, 0.03 × 2, 0.00. These 5f orbitals are found without spin–orbit coupling, which would mix them, so the real states are combinations of them.", "The electrons with a U may settle in several states, and this is the lowest that a search found in this cell.", "The band gap is direct, at the zone-boundary point k = (0.5, 0.5, −0.5). The valence bands are as high at the zone-boundary point k = (1, 0, 0), to within 0.01 eV. Here k is in the reciprocal axes of the conventional cell."]}, "run_times": {"relaxation_and_ground_state": ["The learned potential PET-OMat, first guess at the structure, which DFT may not use (14 atoms): 8 s on 4 vCPUs (AMD EPYC).", "r²SCAN+U single point, 12 runs (14 atoms): from 27 s (18 k-points, spin-polarised, light settings) to 2.5 min (45 k-points, spin-polarised) on 4 vCPUs (Intel Xeon), summing to 15 min.", "r²SCAN+U single point, 8 runs (spin-polarised): from 20 s (28 atoms, 16 k-points, light settings) to 95 s (56 atoms, 12 k-points, light settings) on 16 vCPUs (Intel Xeon), summing to 7.0 min.", "r²SCAN+U search for the lowest filling of the orbitals, 3 runs (14 atoms, 12 k-points, spin-polarised, light settings): 37 to 53 s each on 4 vCPUs (Intel Xeon), summing to 2.3 min.", "r²SCAN+U relaxation, 2 runs (14 atoms, spin-polarised): 2.1 min (32 k-points, 11 steps) and 2.3 min (30 k-points, 8 steps) on 16 vCPUs (Intel Xeon).", "r²SCAN+U single point with band energies, 3 runs (14 atoms, spin-polarised): from 10 s (18 k-points, bands at 19 k-points) to 99 s (144 k-points, bands at 160 k-points) on 16 vCPUs (Intel Xeon), summing to 2.9 min.", "r²SCAN+U+SOC single point with band energies, 2 runs (14 atoms, 18 k-points): 2.3 min (bands at 19 k-points) and 8.3 min (with a search for the band edges over many further k-points) on 16 vCPUs (Intel Xeon).", "Together these used 7.8 vCPU-hours."]}}